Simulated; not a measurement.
{"formula": "Ba3Zn10In", "space_group": "Immm", "property": "relaxed structure and formation energy", "method": {"name": "r²SCAN", "program": "dft", "known_error": "On alloys and other crystals with few anions or none in our tests, it missed measured formation enthalpies by 0.05 eV per atom and volumes by 1.5% on average. Its competing phases and elements may have used any of our builds. Put on one zero, their energies agreed within 0.13 meV per atom in nine of ten, but about one magnetic run in fifty ended in another state."}, "notes": ["DFT took every step of the relaxation. No distortion of lower symmetry was looked for, except any that an order of spins or orbitals brings, so the crystal may be unstable against one.", "The hull is built from a list of measured and predicted phases of these elements, in the same method. Most of those were relaxed by a learned potential and then loosely by DFT, which in a few left the potential's cell as it was.", "The states at the Fermi level are averaged over about 0.1 eV.", "A label such as Ba1 counts that element's sites, in the structure's order.", "The formation energy is relative to bcc Ba, hcp Zn and tetragonal In.", "Our list of phases has no other structure of this formula, so none was compared."], "caution": "Some of these results are doubtful; see the notes after them.", "structure": {"cell": {"a": 4.698, "b": 9.534, "c": 14.028}, "sites": [["Ba", "2a", 0, 0, 0], ["Ba", "4i", 0, 0, 0.3013], ["Zn", "4h", 0, 0.2067, 0.5], ["Zn", "8l", 0, 0.2752, 0.1415], ["Zn", "8l", 0, 0.3559, 0.3398], ["In", "2d", 0.5, 0, 0.5]], "relaxed_in": "r²SCAN", "before_relaxation": {"source": "a guess, made by putting other elements into another crystal's structure, and relaxing or resizing it with learned potentials", "space_group": "Immm", "cell": {"a": 4.58, "b": 9.737, "c": 14.071}, "sites": [["Ba", "2a", 0, 0, 0], ["Ba", "4i", 0, 0, 0.2966], ["Zn", "4h", 0, 0.2066, 0.5], ["Zn", "8l", 0, 0.2764, 0.1332], ["Zn", "8l", 0, 0.3504, 0.3394], ["In", "2d", 0.5, 0, 0.5]]}}, "values": {"formation_energy_eV_per_atom": -0.193, "energy_above_hull_meV_per_atom": 113, "cohesive_energy_eV_per_atom": 1.85, "band_gap_eV": 0.0, "states_at_fermi_level_per_eV_per_atom": 0.4, "unenhanced_sommerfeld_coefficient_mJ_per_K2_per_mol_of_atoms": 0.95, "density_g_per_cm3": 6.24, "volume_Å3_per_atom": 22.44, "magnetic_order": "none", "dimensions_of_bonding": 3, "is_polar": false, "nearest_neighbours_Å": {"Zn–Zn": 2.66, "Zn–In": 2.92, "Ba–Zn": 3.28}, "neighbours": {"Ba1": "16 Zn (4 at 3.29, 8 at 3.53 and 4 at 3.65 Å)", "Ba2": "14 Zn at 3.28 to 3.45 Å and 2 In at 3.65 Å", "Zn1": "6 Zn (2 at 2.66 and 4 at 3.08 Å, the nearest two 115° apart), 2 In at 3.07 Å and 4 Ba (2 at 3.41 and 2 at 3.65 Å)", "Zn2": "5 Zn (2 at 2.67, 1 at 2.89 and 2 at 3.08 Å), 1 In at 2.92 Å and 4 Ba (2 at 3.28, 1 at 3.29 and 1 at 3.45 Å)", "Zn3": "5 Zn at 2.66 to 2.89 Å and 5 Ba (2 at 3.37, 1 at 3.44 and 2 at 3.53 Å)", "In": "8 Zn (4 at 2.92 and 4 at 3.07 Å) and 4 Ba at 3.65 Å [cuboctahedron]"}, "lowest_mixture_of_other_formulas": [{"formula": "BaZn5", "space_group": "Cmcm", "share_of_atoms": 0.857, "formation_energy_eV_per_atom": -0.26, "structure_is_from": "the Materials Project"}, {"formula": "BaIn", "space_group": "Cmcm", "share_of_atoms": 0.143, "formation_energy_eV_per_atom": -0.579, "structure_is_from": "the Materials Project"}], "energy_above_that_mixture_meV_per_atom": 113, "lower_form_from_a_second_start": {"space_group": "Immm", "cell": {"a": 4.373, "b": 11.476, "c": 12.861}, "sites": [["Ba", "2a", 0, 0, 0], ["Ba", "4i", 0, 0, 0.2878], ["Zn", "4h", 0, 0.2239, 0.5], ["Zn", "8l", 0, 0.2864, 0.1087], ["Zn", "8l", 0, 0.2986, 0.3125], ["In", "2d", 0.5, 0, 0.5]]}}, "notes_on_the_results": {"notes": ["Started from a learned potential's guess instead, DFT relaxes the crystal into another form, with space group Immm and 23.05 Å³ per atom, which is 20 meV per atom lower, and which the energy above the hull doesn't count.", "Neighbours in that form: Ba1 has 16 Zn (4 at 3.57, 4 at 3.85 and 8 at 3.99 Å) and 4 Ba (2 at 3.70 and 2 at 4.37 Å). Ba2 has 12 Zn at 3.43 to 3.75 Å, 2 In at 3.50 Å and 1 Ba at 3.70 Å. Zn1 has 6 Zn (2 at 2.56 and 4 at 2.60 Å), 2 In at 3.37 Å and 4 Ba (2 at 3.75 and 2 at 3.85 Å). Zn2 has 6 Zn (4 at 2.60, 1 at 2.63 and 1 at 2.79 Å), 1 In at 2.82 Å and 3 Ba (2 at 3.54 and 1 at 3.57 Å). Zn3 has 6 Zn at 2.56 to 2.93 Å and 5 Ba (2 at 3.43, 1 at 3.44 and 2 at 3.99 Å). In has 8 Zn (4 at 2.82 and 4 at 3.37 Å) and 4 Ba at 3.50 Å.", "The other values and the later notes are of the crystal, and not of that form.", "No lower state came from starting with parallel spins."]}, "run_times": {"relaxation_and_ground_state": ["The learned potential PET-MAD, first guess at the structure, which DFT may not use (14 atoms): 22 s on 4 vCPUs (AMD EPYC).", "r²SCAN single point, 9 runs (14 atoms): from 21 s (96 k-points, light settings) to 64 s (96 k-points, spin-polarised, light settings) on 4 vCPUs (Intel Xeon), summing to 5.9 min.", "r²SCAN single point, 7 runs: from 7 s (14 atoms, 288 k-points) to 21 s (28 atoms, 48 k-points, spin-polarised, light settings) on 16 vCPUs, summing to 80 s.", "r²SCAN relaxation, 3 runs (14 atoms): from 15 s (288 k-points, 4 steps) to 45 s (135 k-points, 6 steps) on 16 vCPUs, summing to 82 s.", "r²SCAN relaxation (14 atoms, 48 k-points, 3 steps): 24 s on 4 vCPUs (Intel Xeon).", "r²SCAN single point with band energies (14 atoms, 135 k-points, bands at 148 k-points): 23 s on 16 vCPUs (Intel Xeon).", "Together these used 76 vCPU-minutes."]}}